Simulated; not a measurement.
{"formula": "NaBa2IO6", "space_group": "Fm-3m", "property": "dielectric response", "method": {"name": "r²SCAN perturbation theory, at 0 K", "program": "dft", "known_error": "In our tests against measurements, in r²SCAN, electronic permittivities of main-group and closed-shell compounds were typically 4% too high (65 crystals), and static ones under 20 were 4% off (85, mostly measured at room temperature)."}, "notes": ["The indices and the reflectance, at normal incidence, hold well below the gap and above the vibrations, and the polarisability is by Clausius and Mossotti's relation.", "Tensors have x along a and y in the plane of a and b, and a Born tensor is that of the atom at its site's listed position, with a row for each direction of the field.", "The listed frequencies are harmonic, at Γ and transverse, with each degenerate set given once. Stability away from Γ wasn't calculated.", "The values leave out spin–orbit coupling.", "The remaining notes are on the crystal's structure and ground state.", "The gap in r²SCAN is typically 20 to 30% too narrow, by our tests."], "values": {"static_permittivity": 12.6, "electronic_permittivity": 3.39, "ionic_permittivity": 9.22, "refractive_index": 1.84, "principal_refractive_indices": [1.84, 1.84, 1.84], "birefringence": 0.0, "reflectance_below_the_gap": 0.088, "electronic_polarisability_Å3_per_formula_unit": 15.4, "static_permittivity_tensor": [[12.6, 0, 0], [0, 12.6, 0], [0, 0, 12.6]], "electronic_permittivity_tensor": [[3.39, 0, 0], [0, 3.39, 0], [0, 0, 3.39]], "born_charges_e": [{"site": "Na", "mean": 1.26}, {"site": "Ba", "mean": 2.71}, {"site": "I", "mean": 4.56}, {"site": "O", "mean": -1.87, "tensor": [[-2.27, 0, 0], [0, -1.68, 0], [0, 0, -1.68]]}], "infrared_active_frequencies_cm-1": [120, 240, 411, 673], "permittivity_that_each_adds": [6.52, 1.05, 1.17, 0.48], "other_optical_frequencies_cm-1": [69, 106, 280, 421, 625, 721], "highest_polar_longitudinal_frequency_cm-1": 734}, "measured": ["The measured highest Raman-active phonon that isn't an LO mode is 717 cm⁻¹, by Raman spectroscopy, on a powder (Kubel et al., Zeitschrift für anorganische und allgemeine Chemie, 2013).", "A measured frequency includes anharmonicity, which a harmonic one leaves out, and a mode that the measurement doesn't see can lie higher.", "Measured: highest zone-centre phonon 713 cm⁻¹ (powder, Raman)."], "structure": {"cell": {"a": 8.344}, "sites": [["Na", "4a", 0, 0, 0], ["Ba", "8c", 0.25, 0.25, 0.25], ["I", "4b", 0.5, 0.5, 0.5], ["O", "24e", 0.2744, 0, 0]], "relaxed_in": "r²SCAN", "starting_structure": "a calculated one from the Materials Project"}, "ground_state": {"method": "r²SCAN", "program": "dft", "energy_above_hull_meV_per_atom": 0, "magnetic_order": "none"}, "notes_on_the_results": {"notes": ["Of the 9.22 that the ions add to the mean permittivity, 6.52 comes from the vibration at 120 cm⁻¹ (kinetic energy 47% Ba, 28% I and 23% O), 1.17 from that at 411 cm⁻¹ (65% O and 33% I) and 1.05 from that at 240 cm⁻¹ (92% Na). The polar vibrations' mean frequency, weighted by what each adds and taken over inverse squares, is 138 cm⁻¹.", "The lowest optical vibration's kinetic energy is 100% O, and the highest one's 100% O.", "The structure's symmetry forbids piezoelectricity."]}, "run_times": {"this_property": ["r²SCAN DFPT Γ-point phonons, permittivity and Born charges with their ground state (10 atoms, 4×4×4 k-mesh, further k-points of its own for the field's response): 32 s on 4 vCPUs (AMD EPYC)."]}}